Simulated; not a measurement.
{"formula": "Ti2MoMn", "space_group": "P4/mmm", "property": "relaxed structure and formation energy", "method": {"name": "r²SCAN", "program": "dft", "known_error": "On magnetic metals in our tests, it missed measured formation enthalpies by 0.08 eV per atom and volumes by 2% on average. Its competing phases and elements may have used any of our builds. Put on one zero, their energies agreed within 0.13 meV per atom in nine of ten, but about one magnetic run in fifty ended in another state."}, "notes": ["A learned potential took the relaxation's first steps, and DFT finished it. No distortion of lower symmetry was looked for, except any that an order of spins or orbitals brings, so the crystal may be unstable against one.", "The hull is built from a list of measured and predicted phases of these elements, in the same method. Most of those were relaxed by a learned potential and then loosely by DFT, which in a few left the potential's cell as it was.", "In our tests the cohesive energies of 22 transition metals missed by 0.4 eV per atom on average, and a compound carries its elements' errors in proportion.", "The states at the Fermi level are averaged over about 0.1 eV.", "The formation energy is relative to ω-Ti (lower in r²SCAN than its usual form), bcc Mo and antiferromagnetic δ-Mn (lower in r²SCAN than its usual form).", "r²SCAN can give a metal moments that are too large, or that the real one lacks, and can choose the wrong order."], "structure": {"cell": {"a": 3.185, "c": 6.178}, "sites": [["Ti", "2g", 0, 0, 0.2414], ["Mo", "1c", 0.5, 0.5, 0], ["Mn", "1d", 0.5, 0.5, 0.5]], "relaxed_in": "r²SCAN", "before_relaxation": {"source": "a calculated one from the Alexandria database", "space_group": "P4/mmm", "cell": {"a": 3.04, "c": 6.293}, "sites": [["Ti", "2g", 0, 0, 0.2695], ["Mo", "1c", 0.5, 0.5, 0], ["Mn", "1d", 0.5, 0.5, 0.5]]}}, "values": {"formation_energy_eV_per_atom": -0.093, "energy_above_hull_meV_per_atom": 28, "cohesive_energy_eV_per_atom": 4.65, "band_gap_eV": 0.0, "states_at_fermi_level_per_eV_per_atom": 1.24, "unenhanced_sommerfeld_coefficient_mJ_per_K2_per_mol_of_atoms": 2.91, "density_g_per_cm3": 6.53, "volume_Å3_per_atom": 15.67, "magnetic_order": "antiferromagnetic", "kind_of_order_is_decided_in_this_method": true, "net_moment_μB_per_formula_unit": 0.0, "dimensions_of_bonding": 3, "is_polar": false, "nearest_neighbours_Å": {"Ti–Mo": 2.7, "Ti–Mn": 2.76}, "neighbours": {"Ti": "4 Mo at 2.70 Å, 4 Mn at 2.76 Å and 6 Ti (1 at 2.98, 4 at 3.19 and 1 at 3.20 Å)", "Mo": "8 Ti at 2.70 Å, 2 Mn at 3.09 Å and 4 Mo at 3.19 Å", "Mn": "8 Ti at 2.76 Å, 2 Mo at 3.09 Å and 4 Mn at 3.19 Å"}, "lowest_mixture_of_other_formulas": [{"formula": "TiMn", "space_group": "Pm-3m", "share_of_atoms": 0.5, "formation_energy_eV_per_atom": -0.124, "structure_is_by_analogy": true}, {"formula": "Ti3Mo2", "space_group": "R-3m", "share_of_atoms": 0.312, "formation_energy_eV_per_atom": -0.101, "structure_is_by_analogy": true}, {"formula": "TiMo2", "space_group": "I4/mmm", "share_of_atoms": 0.188, "formation_energy_eV_per_atom": -0.147, "structure_is_from": "OQMD"}], "energy_above_that_mixture_meV_per_atom": 28}, "notes_on_the_results": {"notes": ["Another structure of this formula, one built by analogy with a form of Ti₂MoNi, in space group Fm-3m, lies 23 meV per atom below the crystal. That structure has a formation energy of −0.116 eV per atom and 15.3 Å³ per atom, and is listed with 4 atoms in its primitive cell. On its own mesh of k-points, that structure's gap is zero in r²SCAN."]}, "run_times": {"relaxation_and_ground_state": ["The learned potential PET-OMat, first guess at the structure, which DFT may not use (4 atoms): 9 s on 4 vCPUs (AMD EPYC).", "r²SCAN single point, 11 runs (spin-polarised): from 6 s (4 atoms, 720 k-points, light settings) to 30 s (8 atoms, 360 k-points, light settings) on 4 vCPUs, summing to 3.0 min.", "r²SCAN relaxation (4 atoms, 648 k-points, spin-polarised, 9 steps): 34 s on 4 vCPUs (Intel Xeon).", "r²SCAN relaxation, 4 runs (spin-polarised, 5 steps): from 11 s (8 atoms, 288 k-points) to 17 s (8 atoms, 676 k-points) on 16 vCPUs (AMD EPYC), summing to 58 s.", "r²SCAN single point with band energies (8 atoms, 676 k-points, bands at 198 k-points, spin-polarised): 14 s on 16 vCPUs (AMD EPYC).", "Together these used 34 vCPU-minutes."]}}